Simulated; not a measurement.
{"formula": "B6As", "space_group": "R-3m", "property": "lattice thermal conductivity", "of": {"temperature_K": 600}, "method": {"name": "the phonons' Boltzmann equation with three-phonon, four-phonon and isotope scattering, and wave-like tunnelling between branches, on forces from r²SCAN", "program": "The DFT code, phono3py 4.13 and FourPhonon 1.3, with our own scripts for the force constants", "known_error": "In our test of r²SCAN near 300 K on 44 crystals that are bonded in three dimensions, it lay typically 13% above single crystals' measured values and 50% above polycrystals', and one in ten was off by a factor of 2."}, "notes": ["The conductivity is a mean over directions, for the perfect lattice as it is at 0 K, whether or not that survives to this temperature.", "The force constants were fitted to the forces in 86 randomly displaced supercells, with Born charges found by perturbation theory with r²SCAN.", "The strongest bonds set the cubic forces' share, which says little of a loosely held atom.", "The carriers' medians are weighted by the heat that each mode carries, and that of the free path needn't be the product of the other two. These medians follow whichever modes still carry the heat, so more scattering can raise them.", "Branches are counted from the lowest at each wavevector.", "The phonons' mesh has 735 wavevectors, and a listed mode's share of the heat is that of all its equivalent wavevectors together. The modes nearest Γ also stand for the longer waves that the mesh misses, so their shares, and those of the lowest frequencies, depend on the mesh.", "Tunnelling between branches is in the conductivity, and is left out of the shares of the heat and of the medians.", "The grains' walls are taken to scatter every phonon. The values by axis within one grain have the bulk crystal's tunnelling.", "An element's sites are numbered in the order in which the structure lists them.", "Wavevectors q are in the reciprocal axes of the conventional cell.", "The remaining notes are on the crystal's structure and ground state.", "The gap in r²SCAN is typically 20 to 30% too narrow, by our tests."], "structure": {"cell": {"a": 6.132, "c": 11.896}, "sites": [["B", "18h", 0.1033, 0.8967, 0.3816], ["B", "18h", 0.1503, 0.8497, 0.5279], ["As", "6c", 0, 0, 0.1004]], "relaxed_in": "r²SCAN", "starting_structure": "a calculated one from the Materials Project"}, "values": {"conductivity_W_per_m_K": 47, "conductivity_by_axis_W_per_m_K": {"a": 50, "b": 50, "c": 41}, "isotopically_pure_conductivity_W_per_m_K": 49, "conductivity_in_100_nm_grains_W_per_m_K": 20, "conductivity_by_axis_within_one_100_nm_grain_W_per_m_K": {"a": 20, "b": 20, "c": 20}, "frequency_below_which_heat_is_carried_in_100_nm_grains_cm-1": {"50%": 196, "90%": 449}, "percent_of_heat_by_the_lowest_three_branches_in_100_nm_grains": 61, "lattice_thermal_diffusivity_mm2_per_s": 13, "isochoric_heat_capacity_MJ_per_m3_K": 3.62, "heat_carriers": {"median_free_path_nm": 160, "median_speed_km_per_s": 6.0, "median_lifetime_ps": 24, "percent_of_heat_capacity_that_carries_half_the_heat": 0.62}, "frequency_below_which_heat_is_carried_cm-1": {"50%": 126, "90%": 358}, "percent_of_heat_by_frequency_cm-1": {"0 to 100": 35, "100 to 150": 22, "150 to 200": 19, "200 to 250": 7, "250 to 300": 3, "300 to 350": 4, "350 to 400": 3, "400 to 450": 3, "over 450": 4}, "percent_of_heat_by_branch": {"1": 19, "2": 32, "3": 30, "4": 1, "5": 2, "6": 1, "7 to 42": 15}, "modes_that_carry_the_most_heat": [{"branch": 3, "at": "q = (1/7, 0, 0)", "equivalent_wavevectors": 6, "frequency_cm-1": 100, "speed_km_per_s": 11, "lifetime_ps": 45, "percent_of_heat": 6.1}, {"branch": 2, "at": "q = (1/7, 0, 0)", "equivalent_wavevectors": 6, "frequency_cm-1": 63, "speed_km_per_s": 6.8, "lifetime_ps": 89, "percent_of_heat": 4.8}, {"branch": 1, "at": "q = (1/7, 0, 0)", "equivalent_wavevectors": 6, "frequency_cm-1": 63, "speed_km_per_s": 6.5, "lifetime_ps": 87, "percent_of_heat": 4.2}, {"branch": 3, "at": "q = (0, 1/7, 1/5)", "equivalent_wavevectors": 6, "frequency_cm-1": 115, "speed_km_per_s": 10, "lifetime_ps": 30, "percent_of_heat": 2.9}, {"branch": 3, "at": "q = (0, 0, 1/5)", "equivalent_wavevectors": 2, "frequency_cm-1": 57, "speed_km_per_s": 9.6, "lifetime_ps": 140, "percent_of_heat": 2.9}, {"branch": 3, "at": "q = (1/7, 0, 1/5)", "equivalent_wavevectors": 6, "frequency_cm-1": 112, "speed_km_per_s": 9.7, "lifetime_ps": 33, "percent_of_heat": 2.8}, {"branch": 1, "at": "q = (1/7, 0, 1/5)", "equivalent_wavevectors": 6, "frequency_cm-1": 72, "speed_km_per_s": 6.2, "lifetime_ps": 79, "percent_of_heat": 2.8}, {"branch": 2, "at": "q = (0, 1/7, 1/5)", "equivalent_wavevectors": 6, "frequency_cm-1": 73, "speed_km_per_s": 6.5, "lifetime_ps": 64, "percent_of_heat": 2.5}], "heat_capacity_weighted_anharmonic_linewidth_percent_of_frequency": 0.55, "cubic_forces_at_classical_thermal_displacements_percent_of_harmonic": 17, "four_phonon_percent_of_heat_carrying_phonons_scattering": 3, "tunnelling_percent_of_conductivity": 1}, "ground_state": {"method": "r²SCAN", "program": "dft", "energy_above_hull_meV_per_atom": 0, "magnetic_order": "none"}, "notes_on_the_results": {"notes": ["The conductivity would be 3% higher without four-phonon scattering, and 1% lower in the relaxation-time approximation.", "Our own correction for the longest sound waves, which phono3py's mesh samples poorly, gives 15% of the conductivity.", "By the fitted force constants, the lowest optical mode at Γ is 239 cm⁻¹, moving the atoms mostly along c, with 54% of its kinetic energy on B (32% on B1 and 22% on B2) and 46% on As; and the lowest mode of the waves that double the cell, at q = (1/2, 0, 1/2), is 144 cm⁻¹, moving the atoms mostly along c, with 96% of its kinetic energy on As.", "A separate calculation of its harmonic spectrum, by frozen waves, found no imaginary mode at its own wavevectors."]}, "run_times": {"this_property": ["Drawing of randomly displaced supercells: 2 s on 4 vCPUs (AMD EPYC).", "r²SCAN single point, 76 runs: from 5 s (56 atoms, 12 k-points) to 18 s (70 atoms, 25 k-points) on 16 vCPUs, summing to 11 min.", "r²SCAN single point, 14 runs: from 11 s (42 atoms, 12 k-points) to 19 s (56 atoms, 2×2×2 k-mesh) on 4 vCPUs (AMD EPYC), summing to 3.2 min.", "r²SCAN DFPT permittivity and Born charges with their ground state (14 atoms, 5×5×5 k-mesh, further k-points of its own for the field's response): 33 s on 4 vCPUs (Intel Xeon).", "phono3py and FourPhonon, phonon Boltzmann transport with three-phonon scattering and randomly sampled four-phonon processes, after a fit of force constants to given forces (14 atoms, 735 three-phonon q-points): 3.2 min on 16 vCPUs (AMD EPYC).", "Together these used 4.1 vCPU-hours."]}}